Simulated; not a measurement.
{"formula": "Rb2LiTaSe4", "space_group": "Fddd", "property": "electric field gradients and quadrupole couplings", "method": {"name": "r²SCAN+rVV10", "program": "dft", "known_error": "In our tests on 74 crystals, 83 quadrupole couplings of various elements lay typically 10% from the measured ones, and within 25% four times in five, though small ones can be far off."}, "notes": ["The gradients are for atoms at rest. Vzz is the tensor's principal value of largest size. A coupling is the size of eQVzz/h, for the isotope's tabulated quadrupole moment Q (Stone, IAEA, INDC(NDS)-0833, 2021).", "Spin–orbit coupling is left out, which can move the gradients at and beside Ta. In our tests it moved some heavy elements' by next to nothing, and Bi's in Bi₂Se₃ by over half.", "The remaining notes are on the crystal's structure and ground state.", "The gap in r²SCAN+rVV10 is typically 20 to 30% too narrow, by our tests."], "caution": "The crystal's structure or ground state is in some doubt; see the notes after the results.", "values": {"sites": {"Rb": {"Vzz_1e21_V_per_m2": 1.67, "asymmetry": 0.3, "isotope": "87Rb", "quadrupole_coupling_size_MHz": 5.39, "highest_NQR_line_MHz": 2.74}, "Li": {"Vzz_1e21_V_per_m2": -0.046, "asymmetry": 0.41, "Vzz_axis": "along a", "isotope": "7Li", "quadrupole_coupling_size_MHz": 0.044, "highest_NQR_line_MHz": 0.023}, "Ta": {"Vzz_1e21_V_per_m2": 4.37, "asymmetry": 0.42, "isotope": "181Ta", "quadrupole_coupling_size_MHz": 335, "highest_NQR_line_MHz": 70.4}, "Se": {"Vzz_1e21_V_per_m2": 2.07, "asymmetry": 0.45}}}, "structure": {"origin_choice": 2, "cell": {"a": 6.145, "b": 13.664, "c": 24.158}, "sites": [["Rb", "16g", 0.125, 0.125, 0.4455], ["Li", "8a", 0.125, 0.125, 0.125], ["Ta", "8b", 0.125, 0.125, 0.625], ["Se", "32h", 0.1039, 0.2742, 0.9315]], "relaxed_in": "r²SCAN+rVV10", "starting_structure": "a guess, made by putting other elements into another crystal's structure, and relaxing or resizing it with learned potentials"}, "ground_state": {"method": "r²SCAN+rVV10", "program": "dft", "energy_above_hull_meV_per_atom": 0, "magnetic_order": "none"}, "notes_on_the_results": {"notes": ["The remaining notes are on the crystal's structure and ground state.", "Learned potentials relaxed some other structures of this formula and put them higher, and DFT didn't calculate them, so one may still be lower."]}, "run_times": {"this_property": ["r²SCAN+rVV10 single point with electric field gradients (16 atoms, 80 k-points): 20 s on 16 vCPUs (Intel Xeon)."]}}